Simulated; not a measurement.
{"formula": "Mg2SnSiAs4", "space_group": "I-4", "property": "point defect", "of": {"defect": "Mg on Sn's site"}, "method": {"name": "r²SCAN+rVV10 supercell at one k-point, searched from several starting structures in PBEsol, corrected for its size, and set against HSE06's band edges", "program": "VASP 6.6.1, with our DFT code for the band edges and the permittivity, and pydefect 0.10.1 for the correction", "known_error": "This sort of defect wasn't checked systematically, but donors' levels deeper than 0.1 eV were 0.4 eV from measured ones on average, and anion vacancies' 0.6 eV, and localised holes were up to 0.8 eV too deep; formation energies were 0.5 eV off for Schottky and Frenkel pairs, nearly all in halides, and a like calculation of neutral oxygen vacancies was 0.8 eV off."}, "notes": ["Charges from 0 to −2 were calculated, in a supercell of 48 atoms whose images lie 11.0 Å apart. There, at one mean-value k-point, away from Γ, VASP relaxed nine defect structures with PBEsol, and then, with r²SCAN+rVV10, the best at each charge that the defect held. A relaxation stops, often at its first step in the second functional, once it is predicted to gain under 4 meV more in the first or 8 meV in the second, and that gain is counted. One that runs out of steps may have up to 50 meV left. The size correction (after Kumagai and Oba) uses a static permittivity of 11.3 to 11.8 by axis.", "Only the nearest neighbours are listed, so longer bonds may be left out.", "The remaining notes are on the crystal's structure and ground state.", "The gap in r²SCAN+rVV10 is typically 20 to 30% too narrow, by our tests."], "caution": "Some of these results are doubtful; see the notes after them.", "values": {"host_band_gap_eV": 1.89, "stable_charges": [0, -1, -2], "further_charges_may_be_stable": true, "transition_levels": [{"charges": "0/-1", "above_valence_band_eV": null, "below_conduction_band_eV": null}, {"charges": "-1/-2", "above_valence_band_eV": 0.76, "below_conduction_band_eV": 1.13}], "formation_energy_with_fermi_level_at_valence_band_top_eV": {"0": null, "-1": 2.33, "-2": 3.09}, "formation_energy_with_fermi_level_in_mid_gap_eV": 1.2, "growth_for_these_energies": {"favours_the_defect": "most", "chemical_potentials_from_elements_at_0_K_eV": {"Mg": -1.26, "Sn": -0.22}, "in_equilibrium_with": ["solid MgSnAs₂ from the Materials Project", "solid Mg₃As₂ from the Materials Project", "solid MgAs₄ from the Materials Project"]}, "opposite_growth": {"chemical_potentials_from_elements_at_0_K_eV": {"Mg": -1.22, "Sn": 0.0}, "in_equilibrium_with": ["solid MgSiAs₂ from the Materials Project", "solid MgSnAs₂ from the Materials Project", "solid SiAs (structure by analogy)"], "adds_to_formation_energy_eV": 0.18}, "unpaired_electrons": {"-1": 1, "-2": 0}}, "structure": {"cell": {"a": 5.979, "c": 11.294}, "sites": [["Mg", "2a", 0, 0, 0], ["Mg", "2c", 0, 0.5, 0.25], ["Sn", "2b", 0, 0, 0.5], ["Si", "2d", 0, 0.5, 0.75], ["As", "8g", 0.2297, 0.268, 0.8665]], "relaxed_in": "r²SCAN+rVV10", "starting_structure": "a calculated one from the Open Quantum Materials Database"}, "ground_state": {"method": "r²SCAN+rVV10", "program": "our DFT code", "energy_above_hull_meV_per_atom": 3, "magnetic_order": "none"}, "notes_on_the_results": {"notes": ["Aligned by the mean electrostatic potential, HSE06's valence-band top lies 0.19 eV below r²SCAN+rVV10's, and its conduction-band bottom 0.12 eV above r²SCAN+rVV10's, whose gap is 1.58 eV with the supercell's settings. These values leave out spin–orbit coupling, which narrows the ground state's gap by 0.06 eV. Unless it is said below, a deep level stays put while those edges move, so its depth changes by that edge's shift.", "The level (0/−1) isn't given: a further hole may well be held like the one before it, but this method can't show how deeply. At the level (−1/−2) the hole is localised on and around one As (one with 3 Mg and 1 Si neighbours), though it is at the point of spreading. Its energy is taken from the orbital that it empties, in the distorted cell with that orbital filled, since r²SCAN would spread it out, and moves with the valence-band top from r²SCAN to HSE06. In our tests holes that spread this far over their neighbours came out 0.2 to 0.3 eV too deep in a cell of the usual size. It isn't known whether the defect can turn positive.", "At a charge of −2, it has 4 As at 2.56 Å, where Sn had 4 As at 2.61 Å. At a charge of −1 the defect has the localised hole. 32% of its orbital is on one As, with 25% on another As nearby. The first As's bond to Si, of 2.31 Å, lengthens by 0.04 Å, and its 3 bonds to Mg, of 2.54 to 2.59 Å, lengthen by between 0.00 and 0.16 Å.", "At a charge of 0 it or the atoms near it can rearrange, but the best such structure that was found misses being stable by 0.05 eV where it comes nearest: it has 4 As at 2.48 to 2.68 Å, where Sn had 4 As at 2.61 Å, and lies 0.6 Å off the site, and 2 As atoms have moved 0.7 to 0.8 Å off their sites, and two As have formed a bond of 2.77 Å.", "These energies put the crystal 3 meV per atom above its competing phases of other formulas, which is within the functional's error, so it is taken as level with them, which narrows the chemical potentials' range or fixes them.", "The following capture's numbers are only for information, and aren't settled, since the carrier is loosely trapped, and in GaN such a one's emission came out 0.8 eV too low. At a charge of −1 the defect can capture an electron from the conduction-band bottom, which frees 1.13 eV. The atoms then move, by 2.7 amu^½ Å in mass-weighted distance, and give 0.35 eV to phonons, so the emission peaks at 0.78 eV. Of that relaxation, 0.06 eV is the correction for the cell's size, mostly for the ions' polarisation beyond it. The motion and its forces are only those within the cell. By the forces that set off that motion, the phonons' mean energy is 32 meV, and so the Huang–Rhys factor is 11. That makes the band 0.25 eV wide at half its height in the cold, and 0.33 eV at 300 K. The two states' parabolas cross 0.44 eV up, which is the classical barrier to capture without light. Any error in HSE06's gap passes into these energies.", "These further numbers aren't settled. By r²SCAN+rVV10's own states, at 0, −1 and −2, without the trapped one, (0/−1) lies 0.23 eV above the valence-band top. A carrier in a wide orbital is counted from its band edge there, and moves with it from r²SCAN to HSE06. The energy of so spread a hole depends on the cell. At its one k-point, the perfect crystal's highest filled level lies 0.20 eV below the valence-band top.", "These numbers aren't settled, and are only for information. With the Fermi level at the valence-band top, the formation energy came out at 2.28 eV or less at a charge of 0. A bound isn't a run's energy, but that of the next charge with a weakly bound carrier added.", "With the Fermi level less than 0.35 eV below the conduction-band bottom its energy is below zero, so it would form until it had pushed the Fermi level back."]}, "run_times": {"this_property": ["Our DFT code, r²SCAN single point, 2 runs (8 atoms): 8 s (4×4×4 k-mesh) and 13 s (200 k-points) on 4 vCPUs (AMD EPYC).", "Our DFT code, r²SCAN single point with band energies, 2 runs (8 atoms, 4×4×4 k-mesh): 10 s (bands at 18 k-points) and 19 s (bands at 62 k-points) on 4 vCPUs (AMD EPYC).", "Our DFT code, HSE06 single point with band energies (8 atoms, 4×4×4 k-mesh, bands at 3 k-points): 59 s on 16 vCPUs (AMD EPYC).", "Our DFT code, r²SCAN single point with band energies (8 atoms, 5×5×5 k-mesh, bands at 4 k-points): 9 s on 4 vCPUs (AMD EPYC).", "Our DFT code, r²SCAN DFPT Γ-point phonons, permittivity and Born charges with their ground state (8 atoms, 75 k-points, 7×7×7 k-mesh for the density and further k-points of its own for the field's response): 69 s on 16 vCPUs (AMD EPYC).", "pydefect, finite-size charge corrections, 11 runs: 2 s each on 4 vCPUs (AMD EPYC), summing to 22 s.", "Its runs, timed or not, include those on the perfect crystal, and any on an element, but not those behind its hull of competing phases."]}}